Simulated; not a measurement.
{"formula": "SnNb2O6", "space_group": "R3m", "property": "infrared spectrum", "method": {"name": "r²SCAN, from the harmonic vibrations at Γ and the Born charges", "program": "dft", "known_error": "In our tests of r²SCAN on 200 measured infrared and Raman lines of 41 crystals, half of the frequencies were within 1.6% and nine in ten within 7%, soft ones worst, but no intensity was compared with a measurement."}, "notes": ["By symmetry, the optical modes are 16A1 + 26E, seen in both Raman and infrared spectra; and 10A2, seen in neither.", "Only a few kinds of bond are examined in naming a mode's motion, so it may also stretch others.", "The lines are at their harmonic, transverse frequencies. Stability away from Γ wasn't calculated. Intensities are areas, averaged over directions and for a mole of the formula as it's written. A relative one has the largest as 100, and is null where symmetry forbids the line. Brackets give the direction of the field that is absorbed. Only the main shares of the kinetic energy are given.", "The values leave out spin–orbit coupling.", "The remaining notes are on the crystal's structure and ground state.", "The gap in r²SCAN is typically 20 to 30% too narrow, by our tests."], "caution": "The crystal's structure or ground state is in some doubt; see the notes after the results.", "values": {"infrared_active_lines": 42, "strongest_line_cm-1": 648, "its_intensity_km_per_mol": 2868, "total_intensity_km_per_mol": 17651, "highest_polar_longitudinal_frequency_cm-1": 936, "lines": [{"frequency_cm-1": 33, "symmetry": "E (⊥ c)", "relative_intensity": 10, "raman_active": true, "kinetic_energy": "Sn 92%"}, {"frequency_cm-1": 77, "symmetry": "A2", "relative_intensity": null, "raman_active": false, "kinetic_energy": "Nb 97%"}, {"frequency_cm-1": 89, "symmetry": "A2", "relative_intensity": null, "raman_active": false, "kinetic_energy": "Nb 92%"}, {"frequency_cm-1": 89, "symmetry": "E (⊥ c)", "relative_intensity": 3, "raman_active": true, "kinetic_energy": "Sn 84%"}, {"frequency_cm-1": 92, "symmetry": "A1 (∥ c)", "relative_intensity": 1, "raman_active": true, "kinetic_energy": "Sn 70%, O 17%"}, {"frequency_cm-1": 104, "symmetry": "E (⊥ c)", "relative_intensity": 17, "raman_active": true, "kinetic_energy": "Sn 47%, O 36%, Nb 18%"}, {"frequency_cm-1": 115, "symmetry": "E (⊥ c)", "relative_intensity": 7, "raman_active": true, "kinetic_energy": "O 68%, Sn 17%, Nb 15%"}, {"frequency_cm-1": 117, "symmetry": "A1 (∥ c)", "relative_intensity": 0, "raman_active": true, "kinetic_energy": "Sn 71%, O 22%"}, {"frequency_cm-1": 128, "symmetry": "A2", "relative_intensity": null, "raman_active": false, "kinetic_energy": "Nb 93%"}, {"frequency_cm-1": 162, "symmetry": "A1 (∥ c)", "relative_intensity": 0, "raman_active": true, "kinetic_energy": "O 57%, Sn 32%"}, {"frequency_cm-1": 164, "symmetry": "E (⊥ c)", "relative_intensity": 4, "raman_active": true, "kinetic_energy": "O 68%, Nb 31%"}, {"frequency_cm-1": 169, "symmetry": "A1 (∥ c)", "relative_intensity": 0, "raman_active": true, "kinetic_energy": "Sn 56%, O 29%, Nb 16%"}, {"frequency_cm-1": 174, "symmetry": "E (⊥ c)", "relative_intensity": 15, "raman_active": true, "kinetic_energy": "O 63%, Nb 36%"}, {"frequency_cm-1": 194, "symmetry": "E (⊥ c)", "relative_intensity": 12, "raman_active": true, "kinetic_energy": "Nb 66%, O 26%"}, {"frequency_cm-1": 200, "symmetry": "A1 (∥ c)", "relative_intensity": 8, "raman_active": true, "kinetic_energy": "O 81%"}, {"frequency_cm-1": 204, "symmetry": "E (⊥ c)", "relative_intensity": 0, "raman_active": true, "kinetic_energy": "O 48%, Nb 45%"}, {"frequency_cm-1": 213, "symmetry": "A1 (∥ c)", "relative_intensity": 0, "raman_active": true, "kinetic_energy": "O 90%"}, {"frequency_cm-1": 230, "symmetry": "E (⊥ c)", "relative_intensity": 19, "raman_active": true, "kinetic_energy": "O 57%, Nb 38%"}, {"frequency_cm-1": 245, "symmetry": "E (⊥ c)", "relative_intensity": 41, "raman_active": true, "kinetic_energy": "O 66%, Nb 33%"}, {"frequency_cm-1": 247, "symmetry": "A1 (∥ c)", "relative_intensity": 0, "raman_active": true, "kinetic_energy": "O 57%, Nb 42%"}, {"frequency_cm-1": 256, "symmetry": "E (⊥ c)", "relative_intensity": 0, "raman_active": true, "kinetic_energy": "O 88%"}, {"frequency_cm-1": 257, "symmetry": "A2", "relative_intensity": null, "raman_active": false, "kinetic_energy": "O 98%"}, {"frequency_cm-1": 267, "symmetry": "E (⊥ c)", "relative_intensity": 63, "raman_active": true, "kinetic_energy": "O 51%, Nb 49%"}, {"frequency_cm-1": 278, "symmetry": "A2", "relative_intensity": null, "raman_active": false, "kinetic_energy": "O 96%"}, {"frequency_cm-1": 282, "symmetry": "A1 (∥ c)", "relative_intensity": 27, "raman_active": true, "kinetic_energy": "O 87%"}, {"frequency_cm-1": 297, "symmetry": "E (⊥ c)", "relative_intensity": 0, "raman_active": true, "kinetic_energy": "O 79%, Nb 21%"}, {"frequency_cm-1": 313, "symmetry": "E (⊥ c)", "relative_intensity": 33, "raman_active": true, "kinetic_energy": "O 86%"}, {"frequency_cm-1": 317, "symmetry": "A1 (∥ c)", "relative_intensity": 16, "raman_active": true, "kinetic_energy": "O 73%, Nb 21%"}, {"frequency_cm-1": 329, "symmetry": "E (⊥ c)", "relative_intensity": 6, "raman_active": true, "kinetic_energy": "O 70%, Nb 29%"}, {"frequency_cm-1": 355, "symmetry": "A1 (∥ c)", "relative_intensity": 0, "raman_active": true, "kinetic_energy": "O 68%, Nb 31%"}, {"frequency_cm-1": 365, "symmetry": "E (⊥ c)", "relative_intensity": 15, "raman_active": true, "kinetic_energy": "O 94%"}, {"frequency_cm-1": 374, "symmetry": "E (⊥ c)", "relative_intensity": 7, "raman_active": true, "kinetic_energy": "O 76%, Nb 22%"}, {"frequency_cm-1": 375, "symmetry": "A2", "relative_intensity": null, "raman_active": false, "kinetic_energy": "O 99%", "motion": "stretches Nb–O"}, {"frequency_cm-1": 392, "symmetry": "E (⊥ c)", "relative_intensity": 7, "raman_active": true, "kinetic_energy": "O 63%, Nb 37%"}, {"frequency_cm-1": 399, "symmetry": "A1 (∥ c)", "relative_intensity": 14, "raman_active": true, "kinetic_energy": "O 85%"}, {"frequency_cm-1": 419, "symmetry": "A1 (∥ c)", "relative_intensity": 6, "raman_active": true, "kinetic_energy": "O 61%, Nb 37%"}, {"frequency_cm-1": 427, "symmetry": "E (⊥ c)", "relative_intensity": 3, "raman_active": true, "kinetic_energy": "O 81%, Nb 19%", "motion": "stretches Nb–O"}, {"frequency_cm-1": 438, "symmetry": "A2", "relative_intensity": null, "raman_active": false, "kinetic_energy": "O 99%", "motion": "stretches Nb–O"}, {"frequency_cm-1": 461, "symmetry": "E (⊥ c)", "relative_intensity": 4, "raman_active": true, "kinetic_energy": "O 88%", "motion": "stretches Nb–O"}, {"frequency_cm-1": 479, "symmetry": "A1 (∥ c)", "relative_intensity": 0, "raman_active": true, "kinetic_energy": "O 70%, Nb 29%"}, {"frequency_cm-1": 481, "symmetry": "E (⊥ c)", "relative_intensity": 45, "raman_active": true, "kinetic_energy": "O 94%", "motion": "stretches Nb–O"}, {"frequency_cm-1": 498, "symmetry": "E (⊥ c)", "relative_intensity": 8, "raman_active": true, "kinetic_energy": "O 96%", "motion": "stretches Nb–O"}, {"frequency_cm-1": 509, "symmetry": "A1 (∥ c)", "relative_intensity": 6, "raman_active": true, "kinetic_energy": "O 90%", "motion": "stretches Nb–O"}, {"frequency_cm-1": 574, "symmetry": "A2", "relative_intensity": null, "raman_active": false, "kinetic_energy": "O 97%", "motion": "stretches Nb–O"}, {"frequency_cm-1": 589, "symmetry": "A1 (∥ c)", "relative_intensity": 18, "raman_active": true, "kinetic_energy": "O 96%", "motion": "stretches Nb–O"}, {"frequency_cm-1": 609, "symmetry": "A2", "relative_intensity": null, "raman_active": false, "kinetic_energy": "O 93%", "motion": "stretches Nb–O"}, {"frequency_cm-1": 648, "symmetry": "A1 (∥ c)", "relative_intensity": 100, "raman_active": true, "kinetic_energy": "O 94%", "motion": "stretches Nb–O"}, {"frequency_cm-1": 651, "symmetry": "E (⊥ c)", "relative_intensity": 73, "raman_active": true, "kinetic_energy": "O 91%", "motion": "stretches Nb–O"}, {"frequency_cm-1": 691, "symmetry": "E (⊥ c)", "relative_intensity": 7, "raman_active": true, "kinetic_energy": "O 88%", "motion": "stretches Nb–O"}, {"frequency_cm-1": 867, "symmetry": "A2", "relative_intensity": null, "raman_active": false, "kinetic_energy": "O 99%", "motion": "stretches Nb–O"}, {"frequency_cm-1": 883, "symmetry": "E (⊥ c)", "relative_intensity": 17, "raman_active": true, "kinetic_energy": "O 93%", "motion": "stretches Nb–O"}, {"frequency_cm-1": 935, "symmetry": "E (⊥ c)", "relative_intensity": 0, "raman_active": true, "kinetic_energy": "O 95%", "motion": "stretches Nb–O"}]}, "structure": {"cell": {"a": 10.583, "c": 11.589}, "sites": [["Sn", "3a", 0, 0, 0], ["Sn", "3a", 0, 0, 0.2716], ["Sn", "3a", 0, 0, 0.6116], ["Nb", "18c", 0.0169, 0.3383, 0.1366], ["O", "9b", 0.0892, 0.9108, 0.1287], ["O", "9b", 0.1554, 0.8446, 0.789], ["O", "9b", 0.1799, 0.8201, 0.5136], ["O", "9b", 0.2339, 0.7661, 0.1764], ["O", "18c", 0.0499, 0.381, 0.9837]], "relaxed_in": "r²SCAN", "starting_structure": "a guess, made by putting other elements into another crystal's structure, and relaxing or resizing it with learned potentials"}, "ground_state": {"method": "r²SCAN", "program": "dft", "energy_above_hull_meV_per_atom": 30, "magnetic_order": "none"}, "notes_on_the_results": {"notes": ["The Born charges, as means over directions and each element's atoms, are 3.07 for Sn, 7.37 for Nb and −2.97 for O. A line's dipole needn't follow from the mean Born charges, since their principal values run from −7.13 to −1.13 for O.", "The remaining notes are on the crystal's structure and ground state.", "The crystal lies 30 meV per atom above another structure of this formula, a measured one (COD 9004194) in space group C2/c."]}, "run_times": {"this_property": ["r²SCAN DFPT Γ-point phonons, permittivity and Born charges with their ground state (27 atoms, 54 k-points, further k-points of its own for the field's response): 1.7 min on 16 vCPUs (AMD EPYC)."]}}